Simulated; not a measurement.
{"formula": "La2ZrN2Se2", "space_group": "I4/mmm", "property": "vacancy", "of": {"defect": "N vacancy", "charge": 0}, "method": {"name": "r²SCAN supercell, relaxed in a fixed cell", "program": "dft", "known_error": "In 25 pure metals the vacancy's energy was 0.3 eV from the measured one on average and up to 1.1 eV off, and five vacancies other than O's in compounds with a gap were 0.2 to 1.1 eV too low; no alloy or metallic compound was checked, and of magnetic compounds only two oxides, whose O vacancies were 0.3 and 0.9 eV too high."}, "notes": ["Only the neutral defect was calculated, though in a crystal with a gap a charged one may cost less."], "structure": {"cell": {"a": 4.3, "c": 15.419}, "sites": [["La", "4e", 0, 0, 0.3863], ["Zr", "2a", 0, 0, 0], ["N", "4c", 0, 0.5, 0], ["Se", "4e", 0, 0, 0.1784]], "relaxed_in": "r²SCAN", "starting_structure": "a calculated one from the Alexandria database"}, "values": {"formation_energy_with_its_atom_put_in_its_element_eV": null, "element_as": null, "change_of_net_moment_muB": null}, "ground_state": {"method": "r²SCAN", "program": "dft", "energy_above_hull_meV_per_atom": 39, "magnetic_order": "none"}, "notes_on_the_results": {"notes": ["Its energy isn't settled. The crystal itself has a lower form, into which the defect lets it relax. With the atom put back, the supercell of 63 atoms relaxes to 3 meV per atom under the crystal, or 0.21 eV in all. There N has moved furthest, by 0.44 Å, and to within 0.1 Å the space group is Immm. In a supercell of 63 atoms that repeats every 11.9 Å, the calculation gave 2.23 eV for the vacancy, against N₂ molecules. That is after 0.41 eV was taken off, by an estimate, for electrons or holes that crowd the bands. The vacancy is set against the supercell relaxed without it, which lies 0.21 eV under the undistorted crystal. A lone vacancy's energy in this crystal may be very different, so nothing here counts as a value. A learned potential (PET-OMat) finds the crystal itself ready to distort, as DFT does, so DFT started from the undistorted crystal. Other minima weren't looked for, and one may be lower.", "The remaining notes are on the crystal's structure and ground state.", "At its size, the gap in r²SCAN is typically 20 to 40% too narrow, by our tests, and can be under half the real one."]}, "run_times": {"this_property": ["The learned potential PET-OMat, relaxations of a supercell with a vacancy (62 atoms, 1 defect position): 59 s on 16 vCPUs (AMD EPYC).", "r²SCAN relaxation in a fixed cell, 2 runs (2×2×2 k-mesh): 28 s (63 atoms, 6 steps) and 35 s (62 atoms, 10 steps) on 16 vCPUs (Intel Xeon).", "r²SCAN single point, 4 runs: from 32 s (62 atoms, 32 k-points) to 3.0 min (62 atoms, 2×2×2 k-mesh, spin-polarised) on 16 vCPUs, summing to 5.1 min.", "r²SCAN single point (7 atoms, 72 k-points): 6 s on 4 vCPUs (Intel Xeon).", "Together these used 1.9 vCPU-hours.", "Its runs, timed or not, include those on the perfect crystal, but not any shared ones behind its element's energy."]}}